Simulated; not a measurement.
{"pair": "Cr–Ru", "atomic_numbers": [24, 44], "series": ["Short-range repulsion between Cr and another atom", "Short-range repulsion between Ru and another atom"], "about": "The energy of two neutral atoms as they're pushed together, over that of the separate atoms in the same method. It sets how an ion scatters and slows in plasma etching, sputtering and implantation. Each value is that of the lowest electronic state found with the nuclei at rest. A real collision can be too fast to stay in that state, and can eject electrons, and in a solid the neighbours change the last few eV.", "method": "All-electron calculations in PySCF, spin-unrestricted, with scalar relativity (spin-free X2C), Gaussian nuclei, density fitting and no spin–orbit coupling. The basis is Dyall's uncontracted all-electron triple-zeta one, to which we added even-tempered diffuse functions, and d and f functions in its gaps. It has no counterpoise correction. Of the functionals, r²SCAN is the main one, and only ωB97M-V has a term for dispersion.", "search": "At each distance r²SCAN searched the spins and the numbers of filled σ, π, δ and φ orbitals, in the like double-zeta basis, with real orbitals and the symmetry C2v. It moved one electron at a time, tried the neighbouring distances' configurations and orbitals, and tried opposite spins on the two atoms. The other methods ranked up to twelve of its configurations within 2 eV of its lowest, in that basis. Its own lowest few and each of theirs were then run in the triple-zeta basis, where each method gives its lowest. They all start from r²SCAN's orbitals, so they can miss a state that it puts higher or lacks, as where Hartree–Fock would part the two spins further, or slide into another of the same symmetry. No solution's stability was tested, so one may be a saddle point, and too high. For each free atom, up to eight within 2 eV were run in every method. A d-block atom was also run from every high-spin filling of its s and d orbitals, and of their hybrids. Under about 100 eV, Hartree–Fock then made a like search of its own for the pair, and gives the lower of its two results. MP2 and CCSD(T) weren't run on that search's states.", "correlated_methods": "CCSD(T) is unrestricted MP2 in the triple-zeta basis, plus the difference between CCSD(T) and MP2 in the double-zeta one, without its highest empty orbitals. For the pair it's the lowest over the configurations that are lowest in r²SCAN, ωB97M-V or MP2. A run with an amplitude over 0.6 has broken down, and isn't counted, for the pair or for an atom. CCSD(T) also needs the same Hartree–Fock determinant in both bases. So under 100 eV it isn't given where a jump in the difference between their MP2 correlation energies suggests otherwise, as at about 0.2% of points. MP2 and CCSD(T) correlate the outer 30 of the 68 electrons, and are given only at distances where a gap still lies between those and the rest. In MP2 tests of four heavy pairs that freeze shallow shells, that raised the repulsion by up to 4% at 20 to 110 eV, and by up to 16% at a few eV.", "formulas": "ZBL, Kr–C and Molière aren't calculations of this pair. They're the general screened Coulomb formulas that simulators of sputtering and implantation use, with the last two on Firsov's screening length, as in SDTrimSP's manual (Mutzke et al., report IPP 2019-02).", "numerical_checks": "A sample of 89 pairs was searched again, about twice as widely. Atoms with open d shells are the hardest to search, and there is one such atom in 39 of those pairs, and two in 14. Of the sample's 1845 distances, the second search was over 0.05 eV lower at 5 (at worst by 0.08 eV, for Mg–La at 2.2 Å, or 4% of its energy of 2.11 eV), and the first at 4 (at worst by 0.12 eV, for Br–Zr at 2 Å, or 7.1% of its energy of -1.67 eV). At 24 test geometries of 12 pairs, a much finer grid, exact integrals on the same density, and dropping fewer nearly dependent functions each moved r²SCAN's repulsion by at most 0.004 eV, and at most 0.7%.", "lab_check": "This sort of pair hasn't been checked against measurements, which we have only for pairs of noble gases. Pairs of noble gases missed our check against 26 curves of 14 pairs, which were fitted to the scattering of fast beams between 1954 and 1974, and mostly come from one review (Leonas, Sov. Phys. Usp. 15, 266 (1973)). At the middles of those curves, from 0.4 to 78 eV, r²SCAN's closest approach is off by a mean 5.4% (the mark was 5%, the signed mean is +3.7% and the worst 13%), CCSD(T)'s by 5.4% and the ZBL formula's by 9.7%. In its changes between pairs, of a mean 0.61 Å, r²SCAN is off by 21% (the mark was a third), with the right sign in 219 of the 222 over 0.1 Å.", "doubts": ["Some of these results are doubtful; see the notes after them."], "free_atoms_in_r²SCAN": {"Cr": {"spin": 6, "highest_filled_level_eV": -3.82}, "Ru": {"spin": 4, "highest_filled_level_eV": -4.29}}, "energies_eV": [{"distance_Å": 0.25, "r²SCAN": 10762.7, "LDA": 10737.4, "PBE0": 10756.4, "ωB97M-V": 10761.1, "Hartree–Fock": 10772.1, "ZBL": 10876.9, "Kr–C": 10643.2, "Molière": 10676.4}, {"distance_Å": 0.3, "r²SCAN": 7033.5, "LDA": 7013.1, "PBE0": 7029.1, "ωB97M-V": 7032.4, "Hartree–Fock": 7043.8, "MP2": 7038.8, "CCSD(T)": 7039.7, "ZBL": 7039.3, "Kr–C": 6929.6, "Molière": 7206.3}, {"distance_Å": 0.35, "r²SCAN": 4701.6, "LDA": 4685.3, "PBE0": 4698.7, "ωB97M-V": 4700.8, "Hartree–Fock": 4710.5, "MP2": 4704.2, "CCSD(T)": 4705.5, "ZBL": 4756.2, "Kr–C": 4699.0, "Molière": 5089.9}, {"distance_Å": 0.4, "r²SCAN": 3279.3, "LDA": 3265.5, "PBE0": 3277.4, "ωB97M-V": 3278.9, "Hartree–Fock": 3289.0, "MP2": 3280.7, "CCSD(T)": 3282.7, "ZBL": 3323.6, "Kr–C": 3287.1, "Molière": 3711.3}, {"distance_Å": 0.45, "r²SCAN": 2352.0, "LDA": 2339.6, "PBE0": 2350.2, "ωB97M-V": 2351.6, "Hartree–Fock": 2360.7, "MP2": 2353.1, "CCSD(T)": 2354.7, "ZBL": 2386.1, "Kr–C": 2357.6, "Molière": 2768.8}, {"distance_Å": 0.5, "r²SCAN": 1725.2, "LDA": 1714.7, "PBE0": 1723.7, "ωB97M-V": 1725.1, "Hartree–Fock": 1732.0, "MP2": 1726.7, "CCSD(T)": 1727.7, "ZBL": 1751.4, "Kr–C": 1726.4, "Molière": 2100.9}, {"distance_Å": 0.6, "r²SCAN": 971.7, "LDA": 963.6, "PBE0": 970.9, "ωB97M-V": 972.0, "Hartree–Fock": 978.5, "MP2": 972.0, "CCSD(T)": 973.9, "ZBL": 993.8, "Kr–C": 973.2, "Molière": 1253.5}, {"distance_Å": 0.7, "r²SCAN": 530.0, "LDA": 523.9, "PBE0": 529.1, "ωB97M-V": 529.6, "Hartree–Fock": 534.5, "MP2": 528.8, "CCSD(T)": 530.1, "ZBL": 594.2, "Kr–C": 577.9, "Molière": 772.8}, {"distance_Å": 0.8, "r²SCAN": 294.6, "LDA": 289.8, "PBE0": 294.2, "ωB97M-V": 294.4, "Hartree–Fock": 299.4, "MP2": 292.9, "CCSD(T)": 294.6, "ZBL": 369.3, "Kr–C": 356.8, "Molière": 487.1}, {"distance_Å": 0.9, "r²SCAN": 169.3, "LDA": 165.2, "PBE0": 169.2, "ωB97M-V": 169.3, "Hartree–Fock": 174.9, "MP2": 167.0, "CCSD(T)": 169.2, "ZBL": 236.5, "Kr–C": 226.8, "Molière": 312.2}, {"distance_Å": 1.0, "r²SCAN": 99.09, "LDA": 95.24, "PBE0": 99.13, "ωB97M-V": 99.12, "Hartree–Fock": 105.6, "MP2": 96.31, "CCSD(T)": 99.1, "ZBL": 155.3, "Kr–C": 147.5, "Molière": 202.6}, {"distance_Å": 1.1, "r²SCAN": 57.6, "LDA": 53.92, "PBE0": 57.85, "ωB97M-V": 57.78, "Hartree–Fock": 64.92, "MP2": 54.34, "CCSD(T)": 57.55, "ZBL": 104.1, "Kr–C": 97.51, "Molière": 132.8}, {"distance_Å": 1.2, "r²SCAN": 32.44, "LDA": 28.61, "PBE0": 32.8, "ωB97M-V": 32.75, "Hartree–Fock": 40.25, "MP2": 28.41, "CCSD(T)": 32.36, "ZBL": 71.14, "Kr–C": 65.33, "Molière": 87.8}, {"distance_Å": 1.3, "r²SCAN": 17.13, "LDA": 13.34, "PBE0": 17.47, "ωB97M-V": 17.42, "Hartree–Fock": 25.14, "MP2": 12.64, "CCSD(T)": 16.97, "ZBL": 49.43, "Kr–C": 44.23, "Molière": 58.45}, {"distance_Å": 1.4, "r²SCAN": 8.06, "LDA": 4.372, "PBE0": 8.548, "ωB97M-V": 8.473, "Hartree–Fock": 16.43, "MP2": 4.159, "CCSD(T)": 7.826, "ZBL": 34.88, "Kr–C": 30.19, "Molière": 39.14}, {"distance_Å": 1.5, "r²SCAN": 2.963, "LDA": -0.633, "PBE0": 3.583, "ωB97M-V": 3.5, "Hartree–Fock": 11.5, "MP2": -1.257, "CCSD(T)": 2.705, "ZBL": 24.96, "Kr–C": 20.74, "Molière": 26.35}, {"distance_Å": 1.6, "r²SCAN": 0.285, "LDA": -3.226, "PBE0": 1.001, "ωB97M-V": 0.913, "Hartree–Fock": 8.499, "MP2": -4.147, "CCSD(T)": 0.021, "ZBL": 18.1, "Kr–C": 14.33, "Molière": 17.81}, {"distance_Å": 1.8, "r²SCAN": -1.397, "LDA": -4.712, "PBE0": -0.629, "ωB97M-V": -0.739, "Hartree–Fock": 4.648, "MP2": -6.237, "CCSD(T)": -1.83, "ZBL": 9.849, "Kr–C": 6.934, "Molière": 8.236}, {"distance_Å": 2.0, "r²SCAN": -1.659, "LDA": -4.181, "PBE0": -1.013, "ωB97M-V": -1.078, "Hartree–Fock": 2.378, "MP2": -0.435, "CCSD(T)": -1.629, "ZBL": 5.575, "Kr–C": 3.401, "Molière": 3.855}], "closest_approach": {"about": "The turning point of a head-on collision with that energy in the centre-of-mass frame, by interpolating each method's energies.", "values": [{"energy_eV": 1, "distance_Å": {"r²SCAN": 1.563, "LDA": 1.46, "PBE0": 1.6, "ωB97M-V": 1.594, "MP2": 1.451, "CCSD(T)": 1.554, "ZBL": 2.672, "Kr–C": 2.351, "Molière": 2.362}, "formulas'_errors_in_%_of_r²SCAN's_distance": {"ZBL": 70.9, "Kr–C": 50.3, "Molière": 51.1}, "of_the_methods_but_Hartree–Fock": {"spread_in_%_of_r²SCAN's_distance": 9.5, "against_ZBL": "all stop the atoms closer together"}}, {"energy_eV": 3, "distance_Å": {"r²SCAN": 1.499, "LDA": 1.422, "PBE0": 1.517, "ωB97M-V": 1.515, "Hartree–Fock": 1.933, "MP2": 1.418, "CCSD(T)": 1.492, "ZBL": 2.231, "Kr–C": 2.036, "Molière": 2.067}, "formulas'_errors_in_%_of_r²SCAN's_distance": {"ZBL": 48.9, "Kr–C": 35.8, "Molière": 37.9}, "of_the_methods_but_Hartree–Fock": {"spread_in_%_of_r²SCAN's_distance": 6.6, "against_ZBL": "all stop the atoms closer together"}}, {"energy_eV": 10, "distance_Å": {"r²SCAN": 1.373, "LDA": 1.331, "PBE0": 1.379, "ωB97M-V": 1.378, "Hartree–Fock": 1.545, "MP2": 1.326, "CCSD(T)": 1.371, "ZBL": 1.795, "Kr–C": 1.699, "Molière": 1.749}, "formulas'_errors_in_%_of_r²SCAN's_distance": {"ZBL": 30.7, "Kr–C": 23.7, "Molière": 27.4}, "of_the_methods_but_Hartree–Fock": {"spread_in_%_of_r²SCAN's_distance": 3.9, "against_ZBL": "all stop the atoms closer together"}}, {"energy_eV": 30, "distance_Å": {"r²SCAN": 1.213, "LDA": 1.193, "PBE0": 1.215, "ωB97M-V": 1.215, "Hartree–Fock": 1.262, "MP2": 1.192, "CCSD(T)": 1.212, "ZBL": 1.445, "Kr–C": 1.402, "Molière": 1.467}, "formulas'_errors_in_%_of_r²SCAN's_distance": {"ZBL": 19.1, "Kr–C": 15.6, "Molière": 21.0}, "of_the_methods_but_Hartree–Fock": {"spread_in_%_of_r²SCAN's_distance": 1.9, "against_ZBL": "all stop the atoms closer together"}}, {"energy_eV": 100, "distance_Å": {"r²SCAN": 0.998, "LDA": 0.991, "PBE0": 0.998, "ωB97M-V": 0.998, "Hartree–Fock": 1.011, "MP2": 0.993, "CCSD(T)": 0.998, "ZBL": 1.11, "Kr–C": 1.094, "Molière": 1.168}, "formulas'_errors_in_%_of_r²SCAN's_distance": {"ZBL": 11.2, "Kr–C": 9.6, "Molière": 17.0}, "of_the_methods_but_Hartree–Fock": {"spread_in_%_of_r²SCAN's_distance": 0.7, "against_ZBL": "all stop the atoms closer together"}}, {"energy_eV": 300, "distance_Å": {"r²SCAN": 0.797, "LDA": 0.794, "PBE0": 0.797, "ωB97M-V": 0.797, "Hartree–Fock": 0.8, "MP2": 0.796, "CCSD(T)": 0.797, "ZBL": 0.846, "Kr–C": 0.838, "Molière": 0.909}, "formulas'_errors_in_%_of_r²SCAN's_distance": {"ZBL": 6.2, "Kr–C": 5.1, "Molière": 14.1}, "of_the_methods_but_Hartree–Fock": {"spread_in_%_of_r²SCAN's_distance": 0.4, "against_ZBL": "all stop the atoms closer together"}}, {"energy_eV": 1000, "distance_Å": {"r²SCAN": 0.595, "LDA": 0.594, "PBE0": 0.595, "ωB97M-V": 0.595, "Hartree–Fock": 0.596, "MP2": 0.595, "CCSD(T)": 0.595, "ZBL": 0.599, "Kr–C": 0.595, "Molière": 0.646}, "formulas'_errors_in_%_of_r²SCAN's_distance": {"ZBL": 0.6, "Kr–C": 0.0, "Molière": 8.6}, "of_the_methods_but_Hartree–Fock": {"spread_in_%_of_r²SCAN's_distance": 0.3, "against_ZBL": "all stop the atoms closer together"}}, {"energy_eV": 3000, "distance_Å": {"r²SCAN": 0.413, "LDA": 0.4124, "PBE0": 0.4129, "ωB97M-V": 0.413, "Hartree–Fock": 0.4135, "MP2": 0.4131, "CCSD(T)": 0.4132, "ZBL": 0.4151, "Kr–C": 0.4134, "Molière": 0.436}, "formulas'_errors_in_%_of_r²SCAN's_distance": {"ZBL": 0.5, "Kr–C": 0.1, "Molière": 5.6}, "of_the_methods_but_Hartree–Fock": {"spread_in_%_of_r²SCAN's_distance": 0.2, "against_ZBL": "all stop the atoms closer together"}}]}, "momentum_transfer_cross_section": {"about": "The classical scattering integral of 1 − cos θ over the impact area, at that energy in the centre-of-mass frame, by our own quadrature. A calculated curve counts only where it's positive, so the pair's attraction is left out. The nuclear stopping is the energy that the moving atom loses to one at rest, integrated over the impact area, and so is that area times half its loss in a head-on collision. It's for the elements' mean masses, and leaves out electronic stopping.", "values": [{"energy_eV": 100, "area_Å²": {"r²SCAN": 3.58, "LDA": 3.52, "PBE0": 3.57, "ωB97M-V": 3.57, "MP2": 3.53, "CCSD(T)": 3.58, "ZBL": 4.54, "Kr–C": 4.39, "Molière": 4.93}, "formulas'_errors_in_%_of_r²SCAN's_area": {"ZBL": 27.1, "Kr–C": 22.6, "Molière": 37.9}, "nuclear_stopping": {"Cr on Ru": {"energy_in_the_laboratory_eV": 151, "eV_Å²": {"r²SCAN": 243.0, "ZBL": 309.0}}, "Ru on Cr": {"energy_in_the_laboratory_eV": 294, "eV_Å²": {"r²SCAN": 472.0, "ZBL": 600.0}}}}, {"energy_eV": 300, "area_Å²": {"r²SCAN": 2.34, "LDA": 2.33, "PBE0": 2.34, "ωB97M-V": 2.34, "MP2": 2.34, "CCSD(T)": 2.34, "ZBL": 2.71, "Kr–C": 2.66, "Molière": 3.09}, "formulas'_errors_in_%_of_r²SCAN's_area": {"ZBL": 15.8, "Kr–C": 13.5, "Molière": 32.2}, "nuclear_stopping": {"Cr on Ru": {"energy_in_the_laboratory_eV": 454, "eV_Å²": {"r²SCAN": 477.0, "ZBL": 552.0}}, "Ru on Cr": {"energy_in_the_laboratory_eV": 883, "eV_Å²": {"r²SCAN": 927.0, "ZBL": 1070.0}}}}, {"energy_eV": 1000, "area_Å²": {"r²SCAN": 1.35, "LDA": 1.35, "PBE0": 1.35, "ωB97M-V": 1.35, "MP2": 1.35, "CCSD(T)": 1.35, "ZBL": 1.41, "Kr–C": 1.4, "Molière": 1.66}, "formulas'_errors_in_%_of_r²SCAN's_area": {"ZBL": 4.7, "Kr–C": 3.2, "Molière": 22.5}, "nuclear_stopping": {"Cr on Ru": {"energy_in_the_laboratory_eV": 1514, "eV_Å²": {"r²SCAN": 918.0, "ZBL": 961.0}}, "Ru on Cr": {"energy_in_the_laboratory_eV": 2944, "eV_Å²": {"r²SCAN": 1780.0, "ZBL": 1870.0}}}}, {"energy_eV": 3000, "area_Å²": {"r²SCAN": 0.708, "LDA": 0.706, "PBE0": 0.708, "ωB97M-V": 0.708, "MP2": 0.709, "CCSD(T)": 0.709, "ZBL": 0.711, "Kr–C": 0.705, "Molière": 0.812}, "formulas'_errors_in_%_of_r²SCAN's_area": {"ZBL": 0.4, "Kr–C": -0.5, "Molière": 14.6}, "nuclear_stopping": {"Cr on Ru": {"energy_in_the_laboratory_eV": 4543, "eV_Å²": {"r²SCAN": 1440.0, "ZBL": 1450.0}}, "Ru on Cr": {"energy_in_the_laboratory_eV": 8831, "eV_Å²": {"r²SCAN": 2810.0, "ZBL": 2820.0}}}}]}, "electronic_states": {"about": "In r²SCAN. The screening is the energy as a share of the bare nuclei's repulsion. The spin is the excess of electrons with one spin over those with the other, or 2S. Where S² is well over S(S + 1), the determinant mixes several spin states, and its spin needn't be the true ground state's. Other methods' spins are given where their lowest configuration's differs. A dipole is positive if the second atom's end is. The next configuration's energy is over the lowest's, and is given only where one that was run lies within 1 eV. It has to differ in its numbers of σ, π, δ or φ electrons, or of doubly filled orbitals.", "values": [{"distance_Å": 0.25, "screening": 0.177, "electrons": "28 σ, 28 π, 12 δ", "spin": 0, "S²": 0.0, "highest_filled_level_eV": -4.5, "dipole_D": -0.44, "starts_tried": 4}, {"distance_Å": 0.3, "screening": 0.139, "electrons": "28 σ, 28 π, 12 δ", "spin": 0, "S²": 0.0, "highest_filled_level_eV": -7.8, "dipole_D": 2.19, "starts_tried": 5}, {"distance_Å": 0.35, "screening": 0.108, "electrons": "28 σ, 28 π, 12 δ", "spin": 0, "S²": 0.0, "highest_filled_level_eV": -6.93, "dipole_D": 0.75, "starts_tried": 6}, {"distance_Å": 0.4, "screening": 0.0863, "electrons": "28 σ, 28 π, 12 δ", "spin": 0, "S²": 0.0, "highest_filled_level_eV": -5.61, "dipole_D": -0.73, "starts_tried": 8}, {"distance_Å": 0.45, "screening": 0.0696, "electrons": "28 σ, 28 π, 12 δ", "spin": 0, "S²": 0.0, "highest_filled_level_eV": -3.57, "dipole_D": -2.19, "spin_in_other_methods": {"Hartree–Fock": 2}, "starts_tried": 15}, {"distance_Å": 0.5, "screening": 0.0567, "electrons": "29 σ, 28 π, 11 δ", "spin": 2, "S²": 2.0, "highest_filled_level_eV": -3.35, "dipole_D": 0.94, "next_configuration_eV": 0.29, "starts_tried": 23}, {"distance_Å": 0.6, "screening": 0.0383, "electrons": "29 σ, 29 π, 10 δ", "spin": 4, "S²": 6.01, "highest_filled_level_eV": -3.22, "dipole_D": -0.89, "spin_in_other_methods": {"LDA": 2}, "next_configuration_eV": 0.22, "starts_tried": 31}, {"distance_Å": 0.7, "screening": 0.0244, "electrons": "30 σ, 30 π, 8 δ", "spin": 2, "S²": 2.04, "highest_filled_level_eV": -3.92, "dipole_D": -1.21, "next_configuration_eV": 0.31, "starts_tried": 22}, {"distance_Å": 0.8, "screening": 0.0155, "electrons": "30 σ, 30 π, 8 δ", "spin": 2, "S²": 2.06, "highest_filled_level_eV": -4.01, "dipole_D": -1.04, "next_configuration_eV": 0.59, "starts_tried": 20}, {"distance_Å": 0.9, "screening": 0.01, "electrons": "30 σ, 30 π, 8 δ", "spin": 2, "S²": 2.09, "highest_filled_level_eV": -4.19, "dipole_D": -1.09, "next_configuration_eV": 0.31, "starts_tried": 19}, {"distance_Å": 1.0, "screening": 0.00652, "electrons": "30 σ, 29 π, 9 δ", "spin": 2, "S²": 2.04, "highest_filled_level_eV": -3.27, "dipole_D": -1.54, "next_configuration_eV": 0.34, "starts_tried": 24}, {"distance_Å": 1.1, "screening": 0.00417, "electrons": "30 σ, 29 π, 9 δ", "spin": 2, "S²": 2.08, "highest_filled_level_eV": -3.38, "dipole_D": -1.29, "next_configuration_eV": 0.13, "starts_tried": 22}, {"distance_Å": 1.2, "screening": 0.00256, "electrons": "31 σ, 28 π, 9 δ", "spin": 2, "S²": 2.02, "highest_filled_level_eV": -3.12, "dipole_D": -1.0, "starts_tried": 38}, {"distance_Å": 1.3, "screening": 0.00146, "electrons": "30 σ, 28 π, 10 δ", "spin": 2, "S²": 2.06, "highest_filled_level_eV": -2.9, "dipole_D": -1.07, "next_configuration_eV": 0.45, "starts_tried": 32}, {"distance_Å": 1.4, "screening": 0.000742, "electrons": "30 σ, 28 π, 10 δ", "spin": 2, "S²": 2.21, "highest_filled_level_eV": -2.9, "dipole_D": -0.78, "spin_in_other_methods": {"MP2": 0}, "next_configuration_eV": 0.77, "starts_tried": 30}, {"distance_Å": 1.5, "screening": 0.000292, "electrons": "30 σ, 28 π, 10 δ", "spin": 2, "S²": 2.17, "highest_filled_level_eV": -3.23, "dipole_D": -0.62, "spin_in_other_methods": {"MP2": 0}, "next_configuration_eV": 0.87, "starts_tried": 30}, {"distance_Å": 1.6, "screening": 3e-05, "electrons": "30 σ, 28 π, 10 δ", "spin": 2, "S²": 2.17, "highest_filled_level_eV": -3.47, "dipole_D": -0.53, "spin_in_other_methods": {"MP2": 0}, "next_configuration_eV": 0.92, "starts_tried": 30}, {"distance_Å": 1.8, "screening": -0.000165, "electrons": "30 σ, 28 π, 10 δ", "spin": 2, "S²": 2.33, "highest_filled_level_eV": -3.62, "dipole_D": -0.57, "spin_in_other_methods": {"MP2": 0}, "next_configuration_eV": 0.41, "starts_tried": 45}, {"distance_Å": 2.0, "screening": -0.000218, "electrons": "30 σ, 29 π, 9 δ", "spin": 2, "S²": 3.78, "highest_filled_level_eV": -3.49, "dipole_D": -0.61, "next_configuration_eV": 0.34, "starts_tried": 47}]}, "convergence_with_the_basis": [{"distance_Å": 0.4, "r²SCAN_eV": {"double_zeta": 3316.5, "triple_zeta": 3279.3, "quadruple_zeta": 3274.8}, "triple_over_quadruple_in_%": 0.1}, {"distance_Å": 0.8, "r²SCAN_eV": {"double_zeta": 300.3, "triple_zeta": 294.6, "quadruple_zeta": 293.6}, "triple_over_quadruple_in_%": 0.4}, {"distance_Å": 1.2, "r²SCAN_eV": {"double_zeta": 33.31, "triple_zeta": 32.44, "quadruple_zeta": 32.3}, "triple_over_quadruple_in_%": 0.4}, {"distance_Å": 1.5, "r²SCAN_eV": {"double_zeta": 3.141, "triple_zeta": 2.963, "quadruple_zeta": 2.952}, "triple_over_quadruple_in_%": 0.4}], "against_VASP": {"about": "How close VASP's PAW files can come. These are other runs than those above: r²SCAN without spin and with Fermi smearing of 0.3 eV, for the pair and its atoms, so that both codes treat spin and occupations alike. The values are free energies. VASP had its PBE-made files, a cubic box of 11 Å and the stated cutoff. Its error is against PySCF with all electrons, and includes those of its frozen cores, its overlapping spheres, its cutoff and its box, and that of PySCF's basis. The box's reached 3.5% in tests with Cs, at 3 eV. VASP's error is given as a percentage only where the all-electron repulsion is over 3 eV. A null is a run that didn't converge or finish, as VASP's may not where its spheres overlap far.", "values": [{"distance_Å": 0.9, "all_electrons_eV": 163.0, "VASP_eV": {"Cr and Ru at 400 eV": 33.35, "Cr_pv and Ru_pv at 400 eV": 161.0, "Cr_sv_GW and Ru_sv_GW at 900 eV": 224.2}, "error_in_%": {"Cr and Ru at 400 eV": -79.5, "Cr_pv and Ru_pv at 400 eV": -1.2, "Cr_sv_GW and Ru_sv_GW at 900 eV": 37.6}}, {"distance_Å": 1.0, "all_electrons_eV": 92.61, "VASP_eV": {"Cr and Ru at 400 eV": 10.94, "Cr_pv and Ru_pv at 400 eV": 85.09, "Cr_sv_GW and Ru_sv_GW at 900 eV": 119.9}, "error_in_%": {"Cr and Ru at 400 eV": -88.2, "Cr_pv and Ru_pv at 400 eV": -8.1, "Cr_sv_GW and Ru_sv_GW at 900 eV": 29.5}}, {"distance_Å": 1.1, "all_electrons_eV": 51.15, "VASP_eV": {"Cr and Ru at 400 eV": -0.488, "Cr_pv and Ru_pv at 400 eV": 43.66, "Cr_sv_GW and Ru_sv_GW at 900 eV": 61.75}, "error_in_%": {"Cr and Ru at 400 eV": -101.0, "Cr_pv and Ru_pv at 400 eV": -14.6, "Cr_sv_GW and Ru_sv_GW at 900 eV": 20.7}}, {"distance_Å": 1.2, "all_electrons_eV": 26.04, "VASP_eV": {"Cr and Ru at 400 eV": -5.292, "Cr_pv and Ru_pv at 400 eV": 22.04, "Cr_sv_GW and Ru_sv_GW at 900 eV": 30.15}, "error_in_%": {"Cr and Ru at 400 eV": -120.3, "Cr_pv and Ru_pv at 400 eV": -15.4, "Cr_sv_GW and Ru_sv_GW at 900 eV": 15.8}}, {"distance_Å": 1.3, "all_electrons_eV": 10.92, "VASP_eV": {"Cr and Ru at 400 eV": -6.722, "Cr_pv and Ru_pv at 400 eV": 10.32, "Cr_sv_GW and Ru_sv_GW at 900 eV": 12.51}, "error_in_%": {"Cr and Ru at 400 eV": -161.6, "Cr_pv and Ru_pv at 400 eV": -5.5, "Cr_sv_GW and Ru_sv_GW at 900 eV": 14.6}}, {"distance_Å": 1.4, "all_electrons_eV": 2.069, "VASP_eV": {"Cr and Ru at 400 eV": -6.95, "Cr_pv and Ru_pv at 400 eV": 3.077, "Cr_sv_GW and Ru_sv_GW at 900 eV": 2.65}}, {"distance_Å": 1.5, "all_electrons_eV": -2.871, "VASP_eV": {"Cr and Ru at 400 eV": -7.055, "Cr_pv and Ru_pv at 400 eV": -1.368, "Cr_sv_GW and Ru_sv_GW at 900 eV": -2.658}}, {"distance_Å": 1.6, "all_electrons_eV": -5.432, "VASP_eV": {"Cr and Ru at 400 eV": -7.23, "Cr_pv and Ru_pv at 400 eV": -4.048, "Cr_sv_GW and Ru_sv_GW at 900 eV": -5.328}}, {"distance_Å": 1.8, "all_electrons_eV": -6.909, "VASP_eV": {"Cr and Ru at 400 eV": -7.248, "Cr_pv and Ru_pv at 400 eV": -6.309, "Cr_sv_GW and Ru_sv_GW at 900 eV": -6.853}}, {"distance_Å": 2.0, "all_electrons_eV": -6.395, "VASP_eV": {"Cr and Ru at 400 eV": -6.515, "Cr_pv and Ru_pv at 400 eV": -6.239, "Cr_sv_GW and Ru_sv_GW at 900 eV": -6.354}}, {"distance_Å": 2.2, "all_electrons_eV": -5.351, "VASP_eV": {"Cr and Ru at 400 eV": -5.41, "Cr_pv and Ru_pv at 400 eV": -5.298, "Cr_sv_GW and Ru_sv_GW at 900 eV": -5.315}}]}, "notes_on_the_results": {"doubts": ["At 1.3, 1.4, 1.5, 1.6, 1.8 Å a coupled-cluster amplitude is over 0.25, so one determinant describes the pair poorly, and MP2 and CCSD(T) are less sure there.", "At 1.2, 1.3, 1.4, 1.5, 1.6, 1.8 Å MP2 is over 1.5 eV and over 10% from CCSD(T), so its second order isn't enough there."]}, "run_times": ["a free atom's levels in PySCF, in r²SCAN and then Hartree–Fock, to choose its frozen core, 2 runs (1 atoms): 7 to 31 s each on 16 vCPUs (AMD EPYC).", "all-electron runs of a free atom in PySCF: a search of its configurations in r²SCAN, and then LDA, PBE0, ωB97M-V, Hartree–Fock, MP2 and CCSD(T), 2 runs (1 atoms): 36 to 129 s each on 16 vCPUs (AMD EPYC).", "all-electron runs of the pair at each distance in PySCF: a search of its configurations in r²SCAN, and then LDA, PBE0, ωB97M-V, Hartree–Fock, MP2 and CCSD(T) (2 atoms): 9,522 s on 32 vCPUs (Intel Xeon).", "a search of the pair's configurations, in all-electron Hartree–Fock in PySCF (2 atoms): 1,726 s on 16 vCPUs (AMD EPYC).", "all-electron runs of a free atom in PySCF, from each high-spin filling of its s and d orbitals: r²SCAN, LDA, PBE0, ωB97M-V, Hartree–Fock, MP2 and CCSD(T), 2 runs (1 atoms): 90 to 512 s each on 16 vCPUs (AMD EPYC).", "all-electron r²SCAN single points without spin in PySCF, of the pair and its atoms (2 atoms): 220 s on 16 vCPUs (Intel Xeon)."]}